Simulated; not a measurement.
{"material": "amorphous SiO₂/largely crystalline HfO₂ with an oxide layer of C, at 10.9×10¹⁴ cations/cm²", "family": "thinner and thicker dipole layers between amorphous silica and largely crystalline hafnia", "design": {"dopant": "C", "codopant": null, "share": 50, "cations": 12}, "added_cations_1e14_per_cm2": {"C": 10.88}, "method": "Learned potentials made this structure. NEP89 quenched the two films, and PET-MAD relaxed them, and then, with every mass set to 25 u, melted the middle of the stack at 5000 K, held it at 3200 K for 4.5 ps, cooled it to 1400 K in 9 ps and then to 100 K, and relaxed it. r²SCAN at 500 eV (PAW, Γ point, dipole correction) then relaxed it for up to 12 steps, towards 0.12 eV/Å. Atoms tagged 0 stayed where the potentials put them, and those tagged 2 moved as one body. The undoped stacks' and crystalline oxides' values were calculated beforehand in the DFT code, with the same PAW files. A threshold shift is the vacuum step of a blank, which is the same stack with a layer of HfO₂, less this stack's. In trials with C alone, at eight cations a cell, no chain of bonds joined the silica to the hafnia in 12 of 16 cells. The shift of such a cell is that of two separate faces with the oxide between them, and not of a bonded gate stack. About half of the carbon was free CO₂. The blank's layer has as many cations as this one. What HSE06 adds to the blank is taken from a blank with eight. No cell was tested for whether bonds still join the silica to the hafnia.", "check_against_measurements": "At this dose the method failed its check. With La, Al and Y, mean shifts from the blank were 0.37 V off, where predicting no shift gives 0.29, though the three came out in the measured order. From the stack with no layer, which wasn't the check's zero, they were 0.20 V off. The measured values were interpolated or scaled from other doses, and the other elements and quantities are unchecked at this one. No measured shift was compared for C.", "limits": "There is no silicon channel, gate metal or fixed charge, and the layer was put at the interface by hand. The potentials have no explicit long-range electrostatics. PET-MAD's energies favour large dipoles more than r²SCAN's do, so it probably exaggerates differences between layers. The slab's free faces can set its gap. The melt's height is fixed by an assumed volume for each oxide, which the added thickness mostly repeats.", "note": "This is one small glass. Its step scatters from glass to glass by 0.6 to 1.2 V, depending on the layer, so only the mean of many is a prediction. A state's shares are as the DFT code divides it among the atoms, and another division would give other shares.", "zero_of_the_shifts": "The blank only adds HfO₂ to HfO₂, which should shift nothing, yet its vacuum step lies 0.41 ± 0.05 V from that of the stack with no layer, for an unknown cause. So the zero of these shifts is unsure by about that much, and those from the blank were mostly more negative than the measured ones.", "r2SCAN": {"vacuum_step_hafnia_less_silica_eV": 0.656, "slab_gap_eV": 3.172, "highest_filled_state_shares": {"O": 0.95, "Si": 0.0, "Hf": 0.05, "C": 0.0}, "lowest_empty_state_shares": {"O": 0.35, "Si": 0.0, "Hf": 0.04, "C": 0.6}, "threshold_shift_V": -2.935, "largest_force_left_eV_per_angstrom": 0.577, "dopants": {"C": {"effective_coordination_number": 1.92, "oxygen_bond_angstrom": 1.159, "share_of_its_oxygens_on_Si": 0.0, "share_of_its_oxygens_on_Hf": 0.13}}, "Si_O_Si_bridges": 48, "oxygens_on_one_Si": 0, "O_O_bonds": 1}, "structure_from_the_learned_potentials": {"cell_angstrom": [10.5, 10.5, 32.0], "elements": "O O O Si O O Si O O Si Si Si O O Si Si O Si O Si O Si Si Si O O Si O Si O O O Si Si O O Si O O Si O O Si O O O O O O O O O O Si O Si Si O O Si O O O O O O O O Si O O O O Hf Hf O O O O O O O O Hf Hf O O Hf O O O Hf O O O O Hf Hf O O O O Hf O Hf O O O Hf O Hf Hf O O O O O Hf Hf Hf O O O Hf Hf O O Hf O Hf O O O Hf O Hf O O O O Hf O Hf O O O C C O C O C C O O O O O O O O O O O C O C C O C C O O C O O O O O C", "tags": "011011110011110001000010000011011101011110111101000011001110011110001010212112212221211212111111112222111222212212111221122122111222221121122211111111111111111111111111111111111111", "positions_angstrom": [[9.99, 1.163, 5.221], [6.496, 1.434, 10.443], [4.163, 8.659, 12.72], [6.334, 0.602, 7.011], [10.07, 8.272, 9.191], [7.768, 5.284, 12.251], [8.256, 3.852, 11.686], [0.403, 9.34, 11.285], [8.33, 4.993, 7.714], [7.31, 4.896, 8.978], [0.04, 1.688, 9.104], [4.146, 8.529, 9.594], [8.257, 9.784, 10.563], [0.757, 2.68, 10.143], [10.016, 8.405, 7.602], [2.273, 7.023, 6.831], [2.165, 5.665, 5.933], [7.534, 6.639, 11.398], [5.89, 4.426, 8.297], [10.462, 2.546, 6.01], [2.137, 4.033, 8.003], [7.879, 7.685, 5.788], [3.667, 4.387, 11.687], [8.198, 4.75, 6.097], [9.816, 9.944, 7.101], [5.176, 10.099, 6.459], [4.969, 8.501, 6.681], [7.59, 0.715, 5.993], [5.941, 2.05, 11.839], [6.286, 7.34, 12.143], [8.616, 7.689, 7.225], [5.166, 0.769, 12.553], [0.798, 3.922, 11.158], [9.519, 8.755, 10.632], [2.608, 6.528, 8.356], [7.91, 3.857, 10.084], [9.007, 10.452, 5.776], [2.145, 3.892, 12.109], [3.571, 4.688, 10.095], [7.666, 0.558, 9.745], [2.708, 0.091, 11.526], [3.49, 7.952, 6.237], [4.666, 7.217, 12.063], [7.173, 6.28, 9.836], [8.992, 1.45, 9.501], [9.871, 3.83, 11.943], [8.546, 9.016, 5.024], [8.9, 7.514, 11.471], [6.987, 0.029, 8.376], [0.841, 7.789, 6.88], [8.214, 6.169, 5.254], [1.482, 3.083, 5.65], [4.203, 7.22, 10.521], [4.236, 10.097, 11.883], [6.249, 7.796, 5.943], [5.566, 3.624, 6.898], [2.331, 5.15, 9.168], [0.703, 9.358, 19.175], [0.978, 0.384, 9.287], [2.477, 4.132, 6.418], [10.492, 2.224, 7.593], [7.343, 2.707, 12.437], [4.895, 9.711, 10.437], [2.581, 8.977, 9.485], [4.11, 5.742, 12.534], [5.664, 2.043, 7.211], [4.088, 3.887, 6.27], [4.992, 8.235, 8.27], [1.667, 9.959, 10.422], [6.736, 4.058, 5.85], [1.022, 5.22, 10.161], [9.41, 3.754, 5.667], [3.613, 0.427, 24.962], [9.047, 0.422, 22.823], [2.201, 5.683, 25.447], [5.278, 3.971, 21.268], [4.959, 9.233, 22.98], [8.821, 2.185, 26.926], [8.823, 9.181, 26.928], [2.451, 5.686, 23.273], [1.086, 0.434, 25.162], [6.337, 3.935, 25.162], [0.764, 9.184, 26.974], [6.432, 5.663, 21.674], [10.117, 0.433, 26.554], [6.085, 5.39, 14.923], [2.468, 3.875, 21.372], [2.202, 9.183, 25.447], [8.155, 6.425, 15.05], [8.822, 5.685, 26.929], [10.432, 0.483, 21.283], [9.119, 3.938, 22.837], [7.701, 2.2, 23.298], [4.289, 6.259, 17.253], [7.701, 5.696, 23.291], [5.056, 0.735, 21.133], [3.848, 7.426, 22.79], [6.492, 2.266, 21.641], [8.865, 7.428, 24.969], [3.572, 9.181, 26.92], [8.865, 0.429, 24.971], [0.763, 2.184, 26.975], [1.162, 9.175, 21.643], [7.718, 9.161, 23.318], [1.182, 5.691, 21.664], [6.338, 0.436, 25.161], [3.612, 3.931, 24.964], [1.084, 3.933, 25.159], [4.865, 7.433, 26.549], [10.235, 5.678, 23.099], [7.453, 9.184, 25.454], [2.2, 2.184, 25.446], [10.228, 9.189, 23.067], [6.011, 2.184, 26.975], [4.975, 5.672, 23.112], [3.356, 3.327, 15.668], [10.215, 2.176, 23.167], [4.864, 0.432, 26.547], [10.117, 3.933, 26.553], [1.138, 2.18, 21.751], [2.443, 2.161, 23.321], [1.086, 7.433, 25.161], [6.338, 7.435, 25.163], [3.869, 3.929, 22.805], [4.865, 3.933, 26.548], [6.012, 5.683, 26.976], [7.736, 7.454, 21.33], [6.446, 9.075, 21.623], [5.269, 7.349, 21.276], [7.452, 2.185, 25.454], [3.57, 2.182, 26.917], [3.572, 5.685, 26.918], [0.765, 5.682, 26.973], [10.117, 7.433, 26.553], [4.976, 2.156, 23.024], [9.11, 7.434, 22.823], [3.614, 7.429, 24.962], [7.749, 3.94, 21.366], [2.434, 9.184, 23.283], [8.862, 3.932, 24.971], [7.452, 5.684, 25.455], [6.011, 9.186, 26.975], [3.769, 0.439, 22.814], [6.581, 0.21, 17.814], [0.002, 7.41, 21.281], [9.544, 0.293, 18.424], [4.34, 3.086, 16.231], [9.088, 3.336, 16.95], [8.668, 3.043, 15.911], [0.495, 5.734, 15.608], [0.884, 1.099, 16.232], [7.516, 6.636, 18.731], [3.753, 6.648, 16.299], [5.315, 2.84, 16.809], [3.207, 7.046, 15.358], [4.374, 10.416, 15.499], [8.112, 7.477, 18.223], [9.498, 3.645, 17.992], [0.4, 6.408, 16.55], [5.841, 8.622, 15.546], [9.323, 9.54, 14.282], [0.586, 5.024, 14.699], [6.901, 5.776, 19.229], [5.258, 10.096, 20.25], [5.112, 9.523, 15.515], [4.823, 3.24, 11.832], [1.639, 5.157, 19.241], [10.368, 10.087, 18.803], [1.577, 0.983, 14.021], [10.176, 8.767, 14.135], [6.623, 1.08, 18.561], [7.59, 0.411, 21.408], [2.38, 0.438, 21.355], [7.12, 5.91, 14.969], [2.458, 7.449, 21.346], [0.019, 3.902, 21.3], [6.712, 2.006, 19.27], [2.003, 4.58, 18.354], [0.535, 8.001, 14.007], [1.234, 1.053, 15.123]]}, "structure_after_r2SCAN": {"cell_angstrom": [10.5, 10.5, 32.0], "elements": "O O O Si O O Si O O Si Si Si O O Si Si O Si O Si O Si Si Si O O Si O Si O O O Si Si O O Si O O Si O O Si O O O O O O O O O O Si O Si Si O O Si O O O O O O O O Si O O O O Hf Hf O O O O O O O O Hf Hf O O Hf O O O Hf O O O O Hf Hf O O O O Hf O Hf O O O Hf O Hf Hf O O O O O Hf Hf Hf O O O Hf Hf O O Hf O Hf O O O Hf O Hf O O O O Hf O Hf O O O C C O C O C C O O O O O O O O O O O C O C C O C C O O C O O O O O C", "tags": "011011110011110001000010000011011101011110111101000011001110011110001010212112212221211212111111112222111222212212111221122122111222221121122211111111111111111111111111111111111111", "positions_angstrom": [[9.99, 1.163, 5.221], [6.512, 1.413, 10.453], [4.175, 8.646, 12.726], [6.334, 0.602, 7.011], [10.078, 8.268, 9.189], [7.774, 5.28, 12.253], [8.254, 3.847, 11.688], [0.412, 9.322, 11.287], [8.33, 4.993, 7.714], [7.31, 4.896, 8.978], [0.048, 1.684, 9.104], [4.156, 8.525, 9.603], [8.265, 9.766, 10.558], [0.758, 2.684, 10.141], [10.016, 8.405, 7.602], [2.273, 7.023, 6.831], [2.165, 5.665, 5.933], [7.546, 6.632, 11.399], [5.89, 4.426, 8.297], [10.462, 2.546, 6.01], [2.137, 4.033, 8.003], [7.879, 7.685, 5.788], [3.673, 4.383, 11.687], [8.198, 4.75, 6.097], [9.816, 9.944, 7.101], [5.176, 10.099, 6.459], [4.969, 8.501, 6.681], [7.59, 0.715, 5.993], [5.944, 2.042, 11.836], [6.305, 7.341, 12.145], [8.616, 7.689, 7.225], [5.17, 0.765, 12.557], [0.797, 3.923, 11.158], [9.527, 8.741, 10.634], [2.608, 6.528, 8.356], [7.907, 3.854, 10.084], [9.007, 10.452, 5.776], [2.146, 3.902, 12.105], [3.565, 4.698, 10.098], [7.678, 0.544, 9.744], [2.71, 0.077, 11.55], [3.49, 7.952, 6.237], [4.688, 7.208, 12.07], [7.175, 6.276, 9.84], [9.003, 1.436, 9.503], [9.871, 3.828, 11.942], [8.546, 9.016, 5.024], [8.918, 7.494, 11.464], [6.987, 0.029, 8.376], [0.841, 7.789, 6.88], [8.214, 6.169, 5.254], [1.482, 3.083, 5.65], [4.232, 7.215, 10.524], [4.241, 10.088, 11.898], [6.249, 7.796, 5.943], [5.566, 3.624, 6.898], [2.327, 5.15, 9.167], [1.002, 8.302, 19.594], [0.994, 0.386, 9.302], [2.477, 4.132, 6.418], [10.492, 2.224, 7.593], [7.339, 2.704, 12.434], [4.896, 9.708, 10.449], [2.59, 8.967, 9.504], [4.136, 5.73, 12.536], [5.664, 2.043, 7.211], [4.088, 3.887, 6.27], [4.992, 8.235, 8.27], [1.675, 9.952, 10.436], [6.736, 4.058, 5.85], [1.016, 5.218, 10.154], [9.41, 3.754, 5.667], [3.592, -0.544, 25.316], [9.043, -0.549, 23.173], [2.179, 4.713, 25.801], [5.253, 2.991, 21.636], [4.942, 8.258, 23.295], [8.8, 1.214, 27.28], [8.802, 8.21, 27.281], [2.44, 4.703, 23.629], [1.064, -0.536, 25.515], [6.315, 2.965, 25.516], [0.742, 8.214, 27.327], [6.396, 4.686, 22.045], [10.096, -0.537, 26.908], [6.45, 5.456, 15.1], [2.45, 2.924, 21.701], [2.18, 8.213, 25.801], [8.473, 6.598, 15.015], [8.801, 4.715, 27.283], [10.436, -0.512, 21.615], [9.094, 2.966, 23.188], [7.692, 1.233, 23.645], [4.684, 5.776, 17.56], [7.684, 4.732, 23.632], [5.087, -0.287, 21.46], [3.837, 6.451, 23.151], [6.478, 1.284, 22.003], [8.844, 6.458, 25.323], [3.55, 8.211, 27.274], [8.844, -0.542, 25.324], [0.742, 1.214, 27.328], [1.152, 8.202, 22.04], [7.694, 8.191, 23.641], [1.157, 4.713, 22.047], [6.316, -0.534, 25.515], [3.591, 2.96, 25.317], [1.063, 2.963, 25.513], [4.844, 6.463, 26.902], [10.208, 4.711, 23.46], [7.432, 8.214, 25.808], [2.178, 1.214, 25.8], [10.213, 8.218, 23.439], [5.99, 1.213, 27.329], [4.959, 4.696, 23.475], [4.078, 3.239, 15.569], [10.208, 1.201, 23.496], [4.843, -0.538, 26.901], [10.096, 2.962, 26.907], [1.128, 1.205, 22.096], [2.434, 1.205, 23.658], [1.065, 6.462, 25.514], [6.317, 6.465, 25.517], [3.84, 2.951, 23.157], [4.844, 2.963, 26.902], [5.99, 4.713, 27.33], [7.719, 6.485, 21.643], [6.44, 8.112, 21.952], [5.25, 6.373, 21.629], [7.43, 1.214, 25.807], [3.549, 1.211, 27.271], [3.551, 4.714, 27.272], [0.744, 4.712, 27.327], [10.096, 6.462, 26.906], [4.965, 1.17, 23.37], [9.079, 6.466, 23.169], [3.593, 6.459, 25.316], [7.729, 2.962, 21.708], [2.43, 8.21, 23.643], [8.841, 2.962, 25.324], [7.431, 4.714, 25.809], [5.99, 8.215, 27.328], [3.774, -0.535, 23.175], [6.591, -0.64, 18.02], [-0.015, 6.449, 21.645], [9.952, -0.891, 18.467], [4.978, 2.898, 16.219], [8.904, 3.243, 16.52], [8.681, 2.827, 15.456], [0.541, 5.853, 16.259], [1.166, 1.845, 16.396], [7.255, 5.566, 18.982], [4.049, 6.26, 16.716], [5.877, 2.561, 16.87], [3.405, 6.743, 15.879], [4.468, 10.313, 15.593], [7.757, 6.378, 18.334], [9.12, 3.676, 17.581], [0.464, 6.737, 17.007], [5.898, 8.496, 15.374], [9.569, 9.524, 14.143], [0.618, 4.955, 15.527], [6.736, 4.719, 19.594], [5.37, 9.168, 20.486], [5.185, 9.405, 15.484], [4.823, 3.227, 11.798], [1.593, 4.454, 19.579], [10.711, 8.97, 19.051], [1.517, 1.367, 14.145], [10.395, 8.709, 14.122], [6.521, 0.136, 18.878], [7.61, -0.539, 21.747], [2.392, -0.538, 21.718], [7.459, 6.033, 15.051], [2.445, 6.467, 21.709], [-0.002, 2.939, 21.649], [6.53, 1.054, 19.605], [1.932, 4.171, 18.54], [0.722, 7.894, 14.106], [1.342, 1.612, 15.268]]}, "run_times": ["melt and quench of 2 cells with the learned potential PET-MAD, 64 runs (180 atoms): 2,877 to 6,051 s each on 4 vCPUs (AMD EPYC, Intel Xeon).", "r²SCAN relaxation, 117 runs (180 atoms): 285 to 1,718 s each on 16 vCPUs (AMD EPYC, Intel Xeon).", "HSE06 single point, 3 runs (180 atoms): 545 to 676 s each on 16 vCPUs (AMD EPYC).", "r²SCAN relaxation, 4 runs (180 atoms): 902 to 1,943 s each on 16 vCPUs (AMD EPYC, Intel Xeon)."]}